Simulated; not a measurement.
{"formula": "CaO", "space_group": "Fm-3m", "property": "surface energy and band edges", "of": {"face": "(1 1 0)", "termination": "CaO, with CaO at 1.70 Å beneath it as cut"}, "method": {"name": "r²SCAN on a slab, with HSE06 for the band edges that are marked so", "program": "dft", "known_error": "In our tests on ten faces, ionisation energies were on average 0.4 eV off in HSE06 and 0.8 in r²SCAN, and up to 1.1 and 1.7 too low (MgO), and seven faces' affinities 0.3 and 0.4 eV off on average, and up to 0.9 and 1.2; the surface energy is untested."}, "notes": ["The band edges are the crystal's own, and leave out the face's states in the gap.", "The cut breaks 24.6 Ca–O (2.40 Å) bonds per nm², for the two new faces together.", "The slab is bare and stoichiometric. A learned potential (PET-OMat) chose its cut and starting positions, from which r²SCAN relaxed it, with its middle held. A reconstruction may have been missed.", "The remaining notes are on the crystal's structure and ground state.", "The gap in r²SCAN is typically 20 to 30% too narrow, by our tests."], "values": {"surface_energy_J_per_m2": 1.7, "ionisation_energy_eV": 4.39, "electron_affinity_eV": 0.19, "ionisation_energy_hse06_eV": 5.01, "electron_affinity_hse06_eV": -0.3, "gap_at_face_eV": 2.71, "filled_surface_states_above_valence_top_eV": 0.62, "empty_surface_states_below_conduction_bottom_eV": 0.87, "tensile_surface_stress_averaged_over_directions_N_per_m": 0.8, "outer_atoms_move_out_from_slab_middle_A": {"Ca": -0.1, "O": -0.14}}, "measured": ["Measured on CaO (Fm-3m): electron affinity 1 eV.", "Measured on CaO (Fm-3m): electron affinity 0.8 eV (approximate).", "Measured on CaO (Fm-3m): mean surface energy 1.31 J/m² (296 K, total surface energy, heat of solution).", "Measured on CaO (Fm-3m): mean surface energy 1.3 J/m².", "Measured on CaO (Fm-3m): mean surface energy 1.31 J/m² (298 K, surface enthalpy)."], "structure": {"cell": {"a": 4.795}, "sites": [["Ca", "4a", 0, 0, 0], ["O", "4b", 0.5, 0.5, 0.5]], "relaxed_in": "r²SCAN", "starting_structure": "a measured one from the Crystallography Open Database", "slab": {"atoms": 24, "thickness_A": 20.3, "surface_cell": {"a": 3.39, "b": 4.79, "gamma": 90.0}}}, "ground_state": {"method": "r²SCAN", "program": "dft", "energy_above_hull_meV_per_atom": 0, "magnetic_order": "none"}, "notes_on_the_results": {"notes": ["Another cut of this face gives 1.27 J/m²."]}, "run_times": {"this_property": ["The learned potential PET-OMat, first guess at the structure, which DFT may not use (2 atoms): 8 s on 4 vCPUs (AMD EPYC).", "The learned potential PET-OMat, screening and relaxations of candidate slabs, 3 runs (at most 128 atoms): from 22 s to 40 s (both of those: 1 face) on 16 vCPUs, summing to 89 s.", "r²SCAN relaxation in a fixed cell, 3 runs (cell with vacuum): from 15 s (20 atoms, 25 k-points, 2 steps) to 39 s (18 atoms, 20 k-points, 4 steps) on 4 vCPUs (AMD EPYC), summing to 72 s.", "r²SCAN relaxation in a fixed cell, 7 runs (cell with vacuum): from 10 s (24 atoms, 20 k-points, 3 steps) to 96 s (80 atoms, 8 k-points, 3 steps) on 16 vCPUs (AMD EPYC), summing to 5.0 min.", "r²SCAN single point, 13 runs: from 2 s (2 atoms, 396 k-points) to 38 s (30 atoms, 9 k-points, cell with vacuum) on 4 vCPUs (AMD EPYC), summing to 2.1 min.", "r²SCAN single point, 7 runs (cell with vacuum): from 7 s (36 atoms, 15 k-points) to 33 s (80 atoms, 10 k-points) on 16 vCPUs, summing to 2.2 min.", "r²SCAN single point with band energies, 5 runs (cell with vacuum): from 5 s (20 atoms, 36 k-points, bands at 28 k-points) to 2.5 min (80 atoms, 10 k-points, bands at 18 k-points) on 16 vCPUs (AMD EPYC), summing to 3.5 min.", "r²SCAN single point with band energies (2 atoms, 6×6×6 k-mesh, bands at 1 k-point): 1 s on 4 vCPUs (AMD EPYC).", "HSE06 single point, 6 runs: from 2 s (2 atoms, 6×6×6 k-mesh) to 8.8 min (60 atoms, 6 k-points, cell with vacuum) on 16 vCPUs, summing to 16 min.", "Together these used 7.9 vCPU-hours.", "These runs were for 5 cuts of its faces together."]}}